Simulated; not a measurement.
{"material": "amorphous Sb₃₉Ge₁₉Te₂₄Se₁₈", "family": "selector and phase-change alloys", "design": {"base": "Sb", "second": "Ge", "second_percent": 19, "third": "Se", "third_percent": 18, "fourth": "Te", "fourth_percent": 24}, "nominal_atomic_percent": {"Ge": 19.0, "Sb": 39.0, "Se": 18.0, "Te": 24.0}, "method": "One cell of this glass, which learned potentials quenched from the melt and DFT then relaxed. One cell's values scatter about the glass's. The melts were cooled under a load, which was chosen to bring six trial glasses near their measured densities. So fast a quench leaves more disorder than a real glass has, and the composition may really crystallise or unmix. VASP then calculated the cells in r²SCAN+rVV10 at one k-point, without spin. A cell counts as relaxed if no force is over 0.15 eV/Å. A learned potential proposes how the ions follow a strain or a field, and directions in which it slides are pinned. That can leave one cell's modulus a fifth too high. The moduli are Voigt's averages, an upper bound. Neighbours are counted within 0.4 Å of the sum of their covalent radii but not across four-membered rings, and their means are over the atoms. The mean bond length averages each kind of bond's median. The formation energy is from the elements' crystals and molecules, whose runs had their own cutoff and k-meshes, with no correction. The electrons' responses are plain r²SCAN's. The spectrum is of independent electrons on a finer mesh, with the empty bands raised by HSE06's shift. Tauc's line is fitted where α is 100,000 to 400,000 per cm. The index is at 1550 nm, from that spectrum alone. The index leaves out the defects' absorption, below the Tauc gap or under 0.25 eV in r²SCAN. A nearly gapless cell's index can be a fifth from the others'.", "check_against_measurements": {"summary": "Against measurements on chalcogenide films and glasses, this method's mean error, and its root-mean-square error in a change, were: density 3% low and 4% (32 cases, and 1 with no value); Young's modulus 14% low and 20% (32 cases); index 7% high and 11% (18 cases); dielectric constant κ 4% high and 24% (8 cases, and 2 with no value); Tauc gap 22% low and 29% (27 cases). Over amorphous materials of all sorts, they were 1% high and 2% for 50 bond lengths, and 1% high and 13% for 53 coordination numbers. Between like materials the Tauc gap did no better than predicting no change. There were too few cases to judge dielectric constant κ. No formation energy or thermal conductivity was compared.", "properties": {"density": {"bar": "met", "least_change_taken_as_resolved": "10%"}, "Young's modulus": {"bar": "missed, with an error in a change of 20%, against a bar of 13% and 44% for predicting no change", "least_change_taken_as_resolved": "22%"}, "refractive index": {"bar": "missed, with an error in a change of 11%, against a bar of 3.5% and 22% for predicting no change", "least_change_taken_as_resolved": "13%"}, "mean bond length": {"bar": "missed, with an error in a change of 2.7% among films, against a bar of 2% and 22% for predicting no change", "least_change_taken_as_resolved": "4%"}, "mean coordination number": {"bar": "missed, with an error in a change of 13% (15% among films), against a bar of 10% and 69% for predicting no change", "least_change_taken_as_resolved": "17%"}}, "failed": {"Tauc gap, between like materials": "an error in a change of 29%, against a bar of 9% and 24% for predicting no change"}}, "atoms_in_the_cell": {"Ge": 19, "Sb": 38, "Se": 18, "Te": 24}, "density_g_per_cm3": 5.669, "youngs_modulus_gpa": 24.082, "mean_coordination": 2.848, "mean_bond_length_angstrom": 2.744, "formation_energy_ev_per_atom": 0.004, "refractive_index": 5.105, "tauc_gap_ev": 0.357, "bulk_modulus_gpa": 21.509, "shear_modulus_gpa": 9.168, "hse06_gap_between_levels_at_gamma_ev": 0.316, "failures": ["It gave no response to a field. Its gap in r²SCAN is under 0.25 eV, which is too narrow for a finite field."], "structure_from_the_learned_potential": {"cubic_cell_side_angstrom": 14.373, "positions_angstrom": {"Ge": [[6.542, 9.686, 5.189], [11.289, 1.588, 9.504], [2.328, 12.701, 3.812], [2.439, 2.228, 3.005], [3.61, 12.394, 7.06], [7.625, 6.899, 2.811], [5.913, 9.103, 11.692], [8.918, 8.124, 13.112], [5.299, 12.605, 11.795], [0.561, 1.781, 7.461], [0.888, 4.122, 2.463], [4.895, 2.818, 2.8], [2.145, 10.95, 5.575], [1.854, 9.659, 11.394], [2.373, 5.096, 0.715], [14.361, 0.942, 10.997], [11.087, 12.19, 13.189], [10.139, 5.964, 10.162], [1.496, 13.169, 10.833]], "Sb": [[0.782, 5.468, 11.396], [7.113, 1.537, 12.628], [5.148, 3.319, 8.261], [9.458, 9.808, 9.386], [8.213, 4.049, 7.591], [12.776, 9.044, 4.538], [2.913, 5.256, 8.205], [9.294, 8.749, 1.309], [7.544, 11.018, 1.345], [14.304, 6.731, 8.143], [11.726, 12.83, 2.907], [3.994, 1.504, 10.06], [3.418, 6.846, 4.408], [6.255, 5.03, 10.974], [4.204, 9.518, 3.818], [0.753, 7.317, 5.432], [10.756, 5.443, 7.607], [4.49, 1.567, 6.042], [12.734, 6.687, 1.339], [13.967, 4.798, 4.733], [6.754, 0.944, 2.174], [11.246, 0.683, 4.679], [8.353, 3.955, 4.684], [11.316, 7.307, 12.19], [3.697, 13.113, 0.683], [6.493, 6.935, 13.187], [13.407, 3.016, 0.939], [6.081, 13.527, 6.619], [4.697, 3.062, 12.405], [9.11, 1.321, 7.746], [4.737, 8.895, 9.148], [11.16, 1.491, 13.45], [13.096, 10.974, 8.34], [7.671, 11.872, 4.095], [8.328, 1.066, 4.734], [10.333, 10.966, 4.689], [14.2, 0.181, 1.528], [2.697, 7.668, 0.051]], "Se": [[5.912, 8.53, 1.902], [5.724, 4.173, 4.623], [2.662, 0.199, 7.435], [4.686, 4.543, 1.093], [4.542, 10.569, 13.061], [8.014, 7.815, 5.051], [6.425, 13.726, 13.839], [11.712, 9.609, 10.662], [0.257, 11.438, 11.934], [1.451, 3.765, 13.251], [4.617, 13.266, 3.43], [3.208, 13.87, 12.483], [1.444, 2.629, 9.726], [2.387, 1.152, 0.773], [1.168, 0.504, 4.191], [8.378, 7.408, 9.362], [13.019, 13.957, 13.448], [13.093, 14.344, 9.109]], "Te": [[2.039, 3.678, 5.877], [3.407, 6.5, 11.025], [10.556, 5.441, 0.006], [6.698, 10.406, 7.727], [9.652, 13.199, 1.021], [11.419, 6.589, 3.884], [4.928, 6.742, 6.916], [1.278, 8.303, 2.4], [8.214, 10.528, 11.93], [10.536, 12.39, 7.08], [8.066, 2.854, 0.571], [1.172, 9.18, 8.702], [12.014, 9.472, 1.014], [0.217, 7.781, 12.99], [6.974, 0.071, 9.203], [11.337, 2.877, 2.888], [3.457, 11.572, 9.577], [12.461, 3.087, 11.48], [14.055, 11.943, 5.806], [12.3, 3.139, 7.447], [11.936, 8.6, 7.247], [8.902, 3.871, 11.146], [9.878, 14.086, 11.613], [1.247, 11.822, 1.539]]}}, "structure_relaxed_by_dft": {"cubic_cell_side_angstrom": 14.539, "positions_angstrom": {"Ge": [[6.394, 9.705, 5.228], [11.511, 1.658, 9.57], [2.309, 13.056, 3.836], [2.638, 2.241, 2.826], [3.623, 12.443, 7.076], [7.489, 7.0, 2.784], [6.128, 9.319, 12.006], [9.105, 8.156, 13.269], [5.341, 12.751, 11.882], [0.519, 1.664, 7.645], [1.025, 4.126, 2.447], [5.056, 2.908, 2.808], [2.029, 11.161, 5.5], [1.832, 9.749, 11.32], [2.484, 5.243, 0.75], [0.081, 0.898, 11.061], [11.208, 12.268, 13.549], [10.327, 6.058, 10.338], [1.505, 13.218, 10.878]], "Sb": [[0.985, 5.605, 11.567], [7.255, 1.505, 12.693], [5.106, 3.352, 8.129], [9.735, 9.959, 9.559], [8.27, 4.169, 7.775], [12.588, 9.144, 4.599], [2.788, 5.445, 8.337], [9.402, 8.757, 1.338], [7.664, 11.101, 1.319], [0.009, 6.778, 8.016], [11.605, 12.746, 3.142], [4.274, 1.515, 10.112], [3.332, 6.908, 4.45], [6.428, 5.186, 11.009], [4.02, 9.601, 3.769], [0.583, 7.36, 5.26], [10.872, 5.514, 7.744], [4.398, 1.46, 6.14], [12.793, 6.639, 1.565], [14.228, 4.685, 4.712], [6.951, 1.047, 2.225], [11.298, 0.494, 4.935], [8.384, 4.014, 4.849], [11.539, 7.361, 12.402], [3.784, 13.462, 0.621], [6.65, 6.97, 13.32], [13.682, 2.954, 0.952], [6.122, 13.651, 6.709], [4.905, 3.145, 12.419], [9.147, 1.404, 7.928], [5.257, 9.073, 9.392], [11.213, 1.312, 13.528], [13.316, 11.047, 8.399], [7.539, 11.916, 4.102], [8.412, 1.086, 4.903], [10.101, 11.001, 4.92], [13.897, 0.135, 1.906], [2.857, 7.799, 14.499]], "Se": [[5.79, 8.685, 1.909], [5.767, 4.126, 4.775], [2.655, 0.054, 7.678], [4.809, 4.739, 1.202], [4.61, 10.734, 13.223], [7.878, 7.799, 5.039], [6.425, 13.893, 13.958], [11.95, 9.612, 10.844], [0.287, 11.531, 12.042], [1.586, 3.907, 13.415], [4.599, 13.499, 3.325], [3.234, 14.038, 12.461], [1.508, 2.572, 9.849], [2.837, 1.344, 0.598], [1.263, 0.743, 4.182], [8.61, 7.578, 9.471], [13.107, 14.021, 13.873], [13.33, 0.015, 9.138]], "Te": [[2.072, 3.779, 6.075], [3.563, 6.77, 11.214], [10.751, 5.427, 0.052], [6.988, 10.602, 7.696], [9.659, 13.309, 1.158], [11.334, 6.648, 4.051], [4.639, 7.088, 6.965], [1.394, 8.77, 2.166], [8.486, 10.6, 12.237], [10.55, 12.774, 7.049], [8.202, 2.857, 0.492], [1.173, 9.27, 8.56], [12.163, 9.455, 1.183], [0.289, 7.833, 13.2], [7.039, 14.535, 9.34], [11.546, 2.677, 2.817], [3.596, 11.465, 9.618], [12.718, 2.932, 11.712], [14.153, 12.226, 5.919], [12.414, 3.177, 7.486], [11.932, 8.807, 7.383], [9.054, 4.024, 11.436], [10.232, 13.982, 11.639], [1.083, 12.395, 1.526]]}}, "run_times": ["melt and quench on a learned NEP in LAMMPS, and an anneal on PET-MAD-S 1.6, 6 runs (99 to 101 atoms): 716 to 1,007 s each on 4 vCPUs (AMD EPYC, Intel Xeon).", "r²SCAN+rVV10 relaxation in VASP, 6 runs (99 to 101 atoms): 645 to 1,759 s each on 16 vCPUs (AMD EPYC, Intel Xeon).", "a step, with no result, 4 runs: 105 to 6,996 s each on 16 vCPUs (AMD EPYC, Intel Xeon).", "r²SCAN+rVV10 elastic constants in VASP, 6 runs (99 to 101 atoms): 921 to 1,729 s each on 16 vCPUs (AMD EPYC, Intel Xeon).", "HSE06 levels in VASP, 4 runs (99 to 101 atoms): 154 to 231 s each on 16 vCPUs (AMD EPYC, Intel Xeon).", "r²SCAN optical spectrum in VASP, 4 runs (99 to 101 atoms): 444 to 1,294 s each on 16 vCPUs (AMD EPYC, Intel Xeon)."]}